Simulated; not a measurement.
{"formula": "PdU2S4", "space_group": "Fdd2", "property": "surface energy and band edges", "of": {"face": "(1 2 1)", "terminations": ["U, with 3 S at 0.13 Å beneath it as cut", "S, with Pd2US at 0.24 Å beneath it as cut"]}, "method": {"name": "r²SCAN on a slab", "program": "dft", "known_error": "Magnets with a gap are untested, and on ten faces of other crystals ionisation energies were on average 0.8 eV too low in r²SCAN and 0.4 eV off in HSE06, and up to 1.7 and 1.1 too low."}, "notes": ["The slab was started in the crystal's magnetic order, and no other was tried at the face.", "Its f electrons can settle in other orbitals than the crystal's, which isn't checked directly. In our tests that moved a metal's surface energy by about 0.1 J/m², and made an oxide's far too high.", "The band edges given are the crystal's own.", "The surface stress is rough: in our test on one face of a metal, it went from 0.8 to 1.9 N/m with the mesh and the thickness.", "The moments are sizes, for each element's outermost atoms, however deep those lie. Each is within a sphere whose radius is about 0.4 of its atom's shortest bond, so a change in that bond at the face changes the value by that alone.", "The slab's two sides differ, so its energy and stress are their means, and any pair of numbers is in the order of the terminations.", "The slab's atoms weren't shaken in DFT, so any distortion that orders the orbitals at the face may have been missed. In our tests with a U on six faces whose ions have a choice of orbitals, shaking lowered two surface energies, by 12 and 23%.", "The slab is bare and stoichiometric. A learned potential (PET-OMat) chose its cut and starting positions, from which r²SCAN relaxed it, with its middle held. A reconstruction may have been missed.", "The remaining notes are on the crystal's structure and ground state.", "A partly filled 5f shell has several states in r²SCAN, and a calculation can end in one that is up to 0.1 eV per atom above the lowest, with another gap and another ranking of the magnetic orders.", "The ground state's moments on uranium are the spins alone, without the orbital moments that spin–orbit coupling brings. The real moments on uranium, and their order, may be quite different, or they may vanish.", "r²SCAN puts the filled 5f levels of uranium too high and the empty ones too low, so the real gap may be much wider than r²SCAN's.", "With spin–orbit coupling a gap in r²SCAN is usually too narrow, so it needn't be nearer the real one than the gap without.", "r²SCAN can choose the wrong magnetic order, or give one to a crystal that really has none."], "caution": "Some of these results are doubtful; see the notes after them.", "structure": {"cell": {"a": 10.788, "b": 13.202, "c": 8.473}, "sites": [["Pd", "8a", 0, 0, 0], ["U", "16b", 0.0452, 0.2255, 0.8902], ["S", "16b", 0.0295, 0.1258, 0.6029], ["S", "16b", 0.0828, 0.1388, 0.1846]], "relaxed_in": "r²SCAN", "starting_structure": "a measured one from the Crystallography Open Database", "slab": {"atoms": 112, "thickness_A": 18.8, "surface_cell": {"a": 6.86, "b": 19.04, "gamma": 80.2}}}, "values": {"mean_surface_energy_J_per_m2": 0.77, "ionisation_energy_eV": [4.28, 4.23], "electron_affinity_eV": [4.17, 4.12], "work_function_eV": [4.27, 4.22], "mean_tensile_surface_stress_averaged_over_directions_N_per_m": 0.9, "outer_atoms_move_out_from_slab_middle_A": [{"U": -0.33}, {"S": 0.06}], "moment_within_spheres_of_topmost_atoms_μB": [{"U": 2.0}, {"U": 1.97}], "their_moment_within_spheres_in_the_crystal_μB": [{"U": 1.94}, {"U": 1.94}]}, "ground_state": {"method": "r²SCAN", "program": "dft", "energy_above_hull_meV_per_atom": 0, "magnetic_order": "ferromagnetic"}, "notes_on_the_results": {"notes": ["Relaxing forms new Pd–S bonds of 2.42 Å in place of severed ones.", "It moves Pd atoms by up to 1.3 Å, so the values are of a face that has rearranged, and may no longer end as it was cut.", "The slab has no gap. That may be because its faces have states of their own or charge passes between them, but also because its d or f electrons have filled other orbitals than in the crystal, so all its values are doubtful.", "A calculation of the band edges in HSE06 failed.", "The cut breaks 10.9 U–S (2.76 to 2.88 Å) and 3.1 Pd–S (2.39 to 2.57 Å) bonds per nm², besides 4.7 Pd–U (3.16 to 3.41 Å) contacts, for the two new faces together.", "The values leave out spin–orbit coupling, which takes the crystal's gap from 0.11 to 0.00 eV, and can move both band edges. If it inverts the bands, the real face may have states that cross the gap.", "Another cut of this face, which the learned potential puts about as low or lower, wasn't calculated to the end or failed a check."]}, "run_times": {"this_property": ["The learned potential PET-OMat, first guess at the structure, which DFT may not use (14 atoms): 10 s on 4 vCPUs (AMD EPYC).", "The learned potential PET-OMat, screening and relaxations of candidate slabs, 4 runs (at most 96 atoms): from 46 s (1 face) to 3.9 min (13 faces) on 16 vCPUs (Intel Xeon), summing to 7.1 min.", "r²SCAN single point, 19 runs (spin-polarised): from 2.2 min (14 atoms, 120 k-points) to 60 min (84 atoms, 12 k-points, cell with vacuum) on 16 vCPUs (Intel Xeon), summing to 5.4 h.", "r²SCAN single point, 6 runs (spin-polarised): from 26 min (28 atoms, 385 k-points) to 84 min (112 atoms, 24 k-points, cell with vacuum) on 32 vCPUs (Intel Xeon), summing to 5.2 h.", "r²SCAN relaxation in a fixed cell, 7 runs (spin-polarised, cell with vacuum): from 6.3 min (56 atoms, 6 k-points, 9 steps) to 27 min (70 atoms, 8 k-points, 8 steps) on 16 vCPUs, summing to 2.1 h.", "r²SCAN relaxation in a fixed cell, 2 runs (spin-polarised, cell with vacuum): 25 min (84 atoms, 15 k-points, 6 steps) and 58 min (112 atoms, 12 k-points, 13 steps) on 32 vCPUs (Intel Xeon).", "r²SCAN single point with band energies (70 atoms, 42 k-points, bands at 14 k-points, spin-polarised, cell with vacuum): 33 min on 16 vCPUs (Intel Xeon).", "r²SCAN single point with band energies, 2 runs (14 atoms, bands at 1 k-point, spin-polarised): 51 s (3×3×3 k-mesh) and 82 s (75 k-points) on 4 vCPUs (Intel Xeon).", "HSE06 single point with band energies (14 atoms, 3×3×3 k-mesh, bands at 1 k-point, spin-polarised): 20 min on 16 vCPUs (AMD EPYC).", "PBEsol+U single point, 2 runs (14 atoms, 16 k-points, spin-polarised): 28 s to 3.7 min each on 4 vCPUs (AMD EPYC).", "PBEsol+U search for the lowest filling of the orbitals (14 atoms, 16 k-points, spin-polarised, light settings): 5.8 min on 4 vCPUs (AMD EPYC).", "HSE06 single point with band energies, with its SCF unconverged, 2 runs (14 atoms, 3×3×3 k-mesh, bands at 1 k-point, spin-polarised): 2.0 to 3.9 min each on 16 vCPUs (Intel Xeon).", "HSE06 single point, with its SCF unconverged, 2 runs (42 atoms, 6 k-points, spin-polarised, cell with vacuum): 14 to 17 min each on 16 vCPUs (Intel Xeon).", "HSE06 single point, with its SCF unconverged, 4 runs (6 k-points, spin-polarised, cell with vacuum): from 21 min (56 atoms) to 2.1 h (70 atoms) on 32 vCPUs (Intel Xeon), summing to 4.4 h.", "r²SCAN single point, with its SCF unconverged, 2 runs (112 atoms, 10 k-points, spin-polarised, cell with vacuum): 76 min to 2.8 h each on 32 vCPUs (Intel Xeon).", "r²SCAN single point, out of memory (112 atoms, 10 k-points, spin-polarised, cell with vacuum): 2 s on 32 vCPUs (Intel Xeon).", "Together these used 626 vCPU-hours.", "These runs were for 5 cuts of its faces together."]}}